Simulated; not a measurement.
{"material": "amorphous Si₃₈Ba₂₈Pb₂₂Te₁₂ oxide", "nominal_atomic_percent": {"Ba": 11.2, "O": 60.0, "Pb": 8.8, "Si": 15.2, "Te": 4.8}, "how_its_cells_were_made": "The learned potential PET-MAD-S 1.6 cooled 6 melts of about 99 atoms (starting temperature 3600 to 4300 K) at 79 to 95 K/ps, with its pressure corrected to DFT's, to 45% of their starting temperature, and then to 300 K in a few ps. VASP, in r²SCAN+rVV10 without spin, then relaxed each glass's atoms and volume at 0 K. Springs kept the hot anions from pairing. So fast a quench leaves more disorder than a real glass has, and the composition may really crystallise or unmix.", "cell": "Number 6 of 6. One cell's values scatter about the glass's.", "atoms_in_the_cell": {"Ba": 11, "O": 59, "Pb": 8, "Si": 15, "Te": 5}, "structure": {"method": "A learned potential's quench, last relaxed in r²SCAN+rVV10 by our DFT code.", "cubic_cell_side_angstrom": 11.925, "positions_angstrom": {"Ba": [[2.35, 9.41, 0.58], [7.32, 9.21, 0.75], [4.82, 8.58, 9.07], [6.2, 0.69, 7.16], [10.46, 1.5, 8.81], [10.32, 11.16, 0.89], [4.6, 11.86, 3.64], [8.77, 8.07, 9.04], [7.58, 1.83, 11.65], [8.61, 3.92, 5.52], [9.37, 4.8, 1.59]], "O": [[6.9, 5.76, 4.27], [2.43, 9.35, 9.88], [0.57, 11.11, 11.35], [11.16, 11.21, 6.95], [10.21, 5.91, 9.62], [1.43, 7.28, 8.44], [5.72, 7.87, 6.61], [10.37, 1.51, 11.56], [8.05, 0.42, 2.09], [7.65, 5.43, 9.12], [4.04, 4.82, 1.29], [3.99, 7.07, 11.79], [11.27, 3.11, 6.05], [2.69, 1.85, 2.86], [5.84, 7.33, 2.39], [0.36, 7.95, 10.8], [6.99, 1.04, 4.44], [7.82, 0.98, 9.22], [4.09, 1.33, 9.06], [11.67, 3.71, 0.51], [11.82, 8.77, 1.33], [5.07, 5.81, 9.0], [9.76, 8.74, 11.53], [9.54, 3.77, 8.32], [1.69, 10.17, 6.79], [5.86, 3.35, 9.07], [8.39, 7.13, 2.35], [3.19, 3.51, 7.58], [1.7, 6.12, 0.9], [8.75, 11.91, 6.44], [9.31, 9.26, 6.63], [11.02, 6.46, 0.53], [0.9, 0.09, 8.7], [1.69, 1.57, 6.16], [7.13, 8.39, 4.37], [1.7, 11.34, 2.64], [8.8, 4.03, 10.99], [0.94, 1.93, 10.76], [8.25, 2.97, 3.02], [5.88, 1.94, 2.19], [0.42, 1.36, 1.43], [6.43, 4.64, 6.89], [3.28, 7.3, 2.4], [4.3, 1.98, 5.63], [4.53, 8.5, 4.4], [6.66, 7.9, 10.72], [11.79, 7.24, 6.01], [9.43, 6.31, 6.74], [2.8, 0.45, 0.54], [9.32, 10.82, 8.8], [10.31, 5.66, 4.21], [4.63, 9.66, 2.02], [0.01, 9.48, 8.73], [1.09, 9.09, 4.08], [6.69, 10.48, 8.86], [8.04, 11.15, 11.15], [5.96, 10.44, 5.53], [10.86, 10.94, 3.54], [2.15, 3.77, 5.21]], "Pb": [[11.49, 5.45, 7.7], [8.29, 11.0, 4.4], [0.51, 5.3, 11.07], [5.96, 5.99, 11.34], [5.08, 5.86, 5.66], [0.42, 6.98, 2.64], [1.96, 8.01, 6.21], [4.44, 3.48, 3.02]], "Si": [[0.55, 10.7, 7.79], [11.1, 8.02, 0.05], [1.12, 8.5, 9.45], [7.17, 7.06, 3.35], [7.87, 11.31, 9.55], [6.27, 4.88, 8.46], [1.93, 0.87, 1.83], [4.56, 8.26, 2.78], [2.99, 2.64, 6.19], [7.35, 1.64, 2.94], [9.58, 10.72, 7.16], [11.75, 2.16, 0.1], [5.88, 8.86, 5.35], [3.31, 6.23, 1.07], [9.1, 4.7, 9.57]], "Te": [[0.62, 10.87, 4.25], [0.63, 2.58, 4.88], [3.95, 3.12, 9.31], [10.06, 7.25, 5.23], [1.85, 0.18, 10.48]]}}, "density": {"method": "The volume that VASP's r²SCAN+rVV10 gave after the learned potential's quench.", "known_error": "It was 4% from the measured density (root mean square) in 45 oxide glasses and dense films.", "g_per_cm3": 5.06}, "thermal_conductivity": {"method": "Calculated by the harmonic theory of Allen and Feldman, in r²SCAN+rVV10 without spin, by our plane-wave PAW DFT code. That relaxed the cell's atoms again at its volume, to 0.003 eV/Å, and found its force constants by perturbation theory, at 500 eV and Γ. They were interpolated to 4×4×4 wavevectors, with the long-ranged forces of the Born charges. A mode's diffusivity sums its couplings to the others by the heat flux, and we gave that sum's delta function a Gaussian's standard deviation of 0.98 meV, which is four spacings of the lower half of the modes. The modes have Bose–Einstein statistics, and the structure is frozen at every temperature. Anharmonicity, the long free paths of sound waves, any electrons' heat and a film's interfaces are left out.", "known_error": "It usually reads low, and it failed its check on films. For about 55 bulk oxide glasses at room temperature, it gave a median 0.8 of the measured value, and 0.65 to 1.1 for eight in ten. About a quarter of those were measured as diffusivities, which we multiplied by our own heat capacities. For 19 oxide and nitride films the median was 0.8 too, but that range was 0.5 to 1.6, and it predicted the changes between one laboratory's films no better than assuming none. In–Zn and In–Ga–Zn oxides read 0.45 to 0.75, and no oxide of Hf or Zr could be checked. Other temperatures are nearly unchecked, and the cold values can be much lower still, as Si₃N₄'s was at 100 K.", "at_300_k_w_per_m_k": 0.327, "along_x_y_and_z_at_300_k_w_per_m_k": [0.307, 0.317, 0.356], "by_temperature_w_per_m_k": {"100 K": 0.224, "150 K": 0.266, "200 K": 0.294, "250 K": 0.313, "300 K": 0.327, "400 K": 0.346, "500 K": 0.358, "600 K": 0.366}}, "dielectric_response": {"method": "Perturbation theory in r²SCAN+rVV10 by our DFT code, on a shifted 2×2×2 mesh, with the ions' part from the harmonic modes at Γ. One soft mode can dominate that part in a cell.", "known_error": "These weren't themselves checked against measurements. In 356 oxide cells both constants were a median 2% above those of a method in VASP, whose static constant erred by about 25% against measured oxides. That one was 1.6 to 1.8 times too high for five of nine films with much La or Zr, and only 0.4 to 0.6 of the four highest measured constants, those of Nb₂O₅, SrTa₂O₆, LaLuO₃ and a bismuth borate.", "electronic_dielectric_constant": 3.28, "static_dielectric_constant": 13.1, "mean_born_charges_e": {"Ba": 2.72, "O": -1.92, "Pb": 2.73, "Si": 3.04, "Te": 3.19}}, "run_times": ["r²SCAN+rVV10 relaxation, perturbation theory with a field and Allen–Feldman sums in our DFT code (98 atoms): 675 s on 16 vCPUs (AMD EPYC)."]}